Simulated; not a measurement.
{"formula": "Ti3Cu4Ga4", "space_group": "Immm", "property": "plasma frequency and Fermi velocity", "method": {"name": "r²SCAN", "program": "The DFT code and BoltzTraP2 26.3.1", "known_error": "In our tests on 28 metals, its plasma frequencies missed the measured ones by 13% in the median and were mostly too high, most of all in the magnets Fe and FeSn, at 1.7 and 2.6 times the measured."}, "notes": ["BoltzTraP2 interpolated the bands from 1594 irreducible k-points. The sums over the Fermi surface are at 300 K, without spin–orbit coupling. The plasma frequency is Drude's, unscreened. All electrons are taken to have one mean free path λ, which isn't calculated. Correlations that make electrons heavier are left out.", "These are the figures of the magnetic order that is given, and can change much with that order.", "The remaining notes are on the crystal's structure and ground state.", "r²SCAN can give a metal moments that are too large, or that the real one lacks, and can choose the wrong order."], "structure": {"cell": {"a": 2.902, "b": 4.152, "c": 25.887}, "sites": [["Ti", "2a", 0, 0, 0], ["Ti", "4j", 0.5, 0, 0.36], ["Cu", "4i", 0, 0, 0.265], ["Cu", "4j", 0.5, 0, 0.093], ["Ga", "4i", 0, 0, 0.4517], ["Ga", "4j", 0.5, 0, 0.1847]], "relaxed_in": "r²SCAN", "starting_structure": "a calculated one from the Alexandria database"}, "values": {"plasma_frequency_eV": 2.68, "rms_fermi_velocity_1e5_m_per_s": 3.01, "resistivity_times_mean_free_path_1e-16_ohm_m2": 23.1, "lowest_plasma_frequency_eV": 1.31, "highest_plasma_frequency_eV": 3.97, "resistivity_times_mean_free_path_along_best_axis_1e-16_ohm_m2": 11.6, "resistivity_times_mean_free_path_along_worst_axis_1e-16_ohm_m2": 70.9}, "ground_state": {"method": "r²SCAN", "program": "dft", "energy_above_hull_meV_per_atom": 23, "magnetic_order": "antiferromagnetic"}, "notes_on_the_results": {"notes": ["The plasma frequency is 3.97 eV along a, 2.01 along b and 1.31 along c, with a root mean square of 2.68. On their own k-mesh, these sums have 0.43 states per eV and atom at the Fermi level.", "The resistivity times λ is 11.6 × 10⁻¹⁶ Ω m² along a, 33.8 along b and 70.9 along c, with a harmonic mean of 23.1."]}, "run_times": {"this_property": ["r²SCAN single point with band energies, 12 runs (22 atoms, 324 k-points, spin-polarised): from 60 s (bands at 95 k-points) to 2.6 min (bands at 320 k-points) on 16 vCPUs (AMD EPYC), summing to 23 min.", "BoltzTraP2, band interpolation and Boltzmann transport, 4 runs (22 atoms, 24 bands): from 5 s (95 irreducible k-points) to 15 s (1,594 irreducible k-points) on 4 vCPUs (AMD EPYC), summing to 39 s.", "Together these used 6.3 vCPU-hours."]}}